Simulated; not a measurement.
{"formula": "IrCuZn4", "space_group": "Cmcm", "property": "Bader charges", "method": {"name": "r²SCAN, with Bader's analysis of the density", "program": "our DFT code", "known_error": "In our tests on over 100 crystals, our DFT code's and VASP's mean charges of an element differed by 0.01 e in the median, and by about 0.3 e at most, in perchlorates, where our DFT code's match a calculation with all the electrons."}, "notes": ["A Bader charge is not an oxidation state: in a salt it's usually smaller, and in an alloy it also counts how the atoms share the space.", "Our own script averages the atoms' charges, and gives any maximum of the density on a bond between two like atoms of a non-metal or metalloid to those atoms.", "Electrons between the atoms, as in an electride, count as an atom's unless the density has a maximum there.", "The values leave out spin–orbit coupling."], "caution": "The crystal's structure or ground state is in some doubt; see the notes after the results.", "values": {"mean_charges_e": {"Ir": -1.04, "Cu": -0.03, "Zn": 0.27}, "mean_basin_volumes_Å3": {"Ir": 19.7, "Cu": 11.8, "Zn": 12.0}}, "structure": {"cell": {"a": 4.125, "b": 9.4, "c": 8.202}, "sites": [["Ir", "4c", 0, 0.1684, 0.25], ["Cu", "4c", 0, 0.8483, 0.25], ["Zn", "4a", 0, 0, 0], ["Zn", "4c", 0, 0.4853, 0.25], ["Zn", "8f", 0, 0.3255, 0.5224]], "relaxed_in": "r²SCAN", "starting_structure": "a calculated one from the Alexandria database"}, "ground_state": {"method": "r²SCAN", "program": "our DFT code", "energy_above_hull_meV_per_atom": 45, "magnetic_order": "none"}, "notes_on_the_results": {"notes": ["The remaining notes are on the crystal's structure and ground state.", "The crystal's relaxation moved far from the starting structure."]}, "run_times": {"this_property": ["Our DFT code, r²SCAN single point with Bader charges (12 atoms, 576 k-points): 16 s on 16 vCPUs (AMD EPYC)."]}}